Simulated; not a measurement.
{"formula": "MgGaF5", "space_group": "C222_1", "property": "point defect", "of": {"defect": "Cr on Mg's site"}, "method": {"name": "r²SCAN supercell at one k-point, searched from several starting structures in PBEsol, corrected for its size, and set against HSE06's band edges", "program": "VASP 6.6.1, with our DFT code for the band edges and the permittivity, and pydefect 0.10.1 for the correction", "known_error": "Twenty-nine levels of Ti to Cu, nearly all in tetrahedral semiconductors, were 0.2 eV from measured ones on average, but both in gaps of over 3.5 eV were 0.8 too high; formation energies were 0.5 eV off for Schottky and Frenkel pairs, nearly all in halides, and a like calculation of neutral oxygen vacancies was 0.8 eV off."}, "notes": ["Charges from +4 to −2 were calculated, in a supercell of 84 atoms whose images lie 10.0 Å apart. There, at one mean-value k-point, away from Γ, VASP relaxed 49 defect structures with PBEsol, and then, with r²SCAN, the best at each charge that the defect held. A relaxation stops, often at its first step in the second functional, once it is predicted to gain under 4 meV more in the first or 8 meV in the second, and that gain is counted. One that runs out of steps may have up to 50 meV left. The size correction (after Kumagai and Oba) uses a static permittivity of 5.5 to 6.5 by axis.", "Only the nearest neighbours are listed, so longer bonds may be left out.", "The remaining notes are on the crystal's structure and ground state.", "The gap of a halide in r²SCAN is typically 25 to 35% too narrow, by our tests."], "caution": "Some of these results are doubtful; see the notes after them.", "values": {"stable_charges": null, "transition_levels": null, "formation_energy_with_fermi_level_at_valence_band_top_eV": null, "formation_energy_with_fermi_level_in_mid_gap_eV": null}, "structure": {"cell": {"a": 4.744, "b": 14.141, "c": 4.575}, "sites": [["Mg", "4b", 0, 0.1887, 0.25], ["Ga", "4b", 0, 0.4083, 0.25], ["F", "4a", 0.6626, 0, 0], ["F", "8c", 0.1716, 0.3026, 0.0338], ["F", "8c", 0.1953, 0.1018, 0.9973]], "relaxed_in": "r²SCAN", "starting_structure": "a calculated one, made by putting other elements into a structure from the Materials Project or the Crystallography Open Database and relaxing it with the learned potential PET-OMat"}, "ground_state": {"method": "r²SCAN", "program": "our DFT code", "energy_above_hull_meV_per_atom": 17, "magnetic_order": "none"}, "notes_on_the_results": {"notes": ["The band edges are HSE06's, by our DFT code, 8.3 eV apart. Aligned by the mean electrostatic potential, HSE06's valence-band top lies 1.14 eV below r²SCAN's, and its conduction-band bottom 0.41 eV above r²SCAN's, whose gap is 6.79 eV with the supercell's settings. Unless it is said below, a deep level stays put while those edges move, so its depth changes by that edge's shift.", "The defect's levels aren't settled, since at a charge of +4 a run didn't finish or didn't settle.", "The study goes on without counting those runs of the defect, so none of the numbers below is settled. That leaves no calculated state at a charge of +4, though one there may be stable. It may lie far lower, so any formation energy below may be far too high, and any charge beyond those that were calculated is a guess. As the Fermi level rises through the gap, the defect's charge goes from +3 to +2, then +1, then 0. (+3/+2) lies 0.22 eV above the valence-band top and 8.12 eV below the conduction-band bottom. (+2/+1) lies 1.57 eV above the valence-band top and 6.76 eV below the conduction-band bottom. (+1/0) lies 5.96 eV above the valence-band top and 2.37 eV below the conduction-band bottom.", "At a charge of +3, with one unpaired electron and 87% of the atoms' spin on one Cr, it has 6 F at 1.75 to 1.83 Å, where Mg had 6 F at 1.93 to 2.06 Å. At a charge of +2, with two unpaired electrons and 98% of the atoms' spin on one Cr, it has 6 F at 1.80 to 1.88 Å, where Mg had 6 F at 1.93 to 2.06 Å. At a charge of +1, with three unpaired electrons and 97% of the atoms' spin on one Cr, it has 6 F at 1.89 to 1.96 Å, where Mg had 6 F at 1.93 to 2.06 Å. At a charge of 0, with four unpaired electrons and 97% of the atoms' spin on one Cr, it has 6 F at 1.97 to 2.21 Å, where Mg had 6 F at 1.93 to 2.06 Å.", "Formation energy, not settled: −0.95 eV with the Fermi level in mid-gap (−6.91 eV at the valence-band top and 0.85 eV at the conduction-band bottom), under the conditions of growth that favour the defect most, with chemical potentials, counted from the elements at 0 K, of −0.81 eV for Cr and −3.77 eV for Mg, in equilibrium with elemental Ga, solid GaF₃ from the Materials Project, solid MgF₂ from the Materials Project and solid CrF₃ from the Materials Project. Where the energy is below zero, the defect would form until it had moved the Fermi level. These energies put the crystal 17 meV per atom above its competing phases of other formulas, which is within the functional's error, so it is taken as level with them, which narrows the chemical potentials' range or fixes them.", "At a charge of 0 the defect can capture a hole from the valence-band top, which frees 5.96 eV. Its luminescence isn't settled, since its levels aren't, so these numbers are only for information. The atoms then move, by 2.4 amu^½ Å in mass-weighted distance, and give 2.10 eV to phonons, so the emission peaks at 3.87 eV. Of that relaxation, 0.64 eV is the correction for the cell's size, mostly for the ions' polarisation beyond it. The motion and its forces are only those within the cell. By the forces that set off that motion, the phonons' mean energy is 57 meV, and so the Huang–Rhys factor is 37. That makes the band 0.81 eV wide at half its height in the cold, and 0.91 eV at 300 K. The two states' parabolas cross 1.8 eV up, which is the classical barrier to capture without light. Any error in HSE06's gap passes into these energies.", "At a charge of +4, +2, 0 and −2 at least one starting structure didn't settle, or rearranged the whole cell, and is left out. Where Cr has a partly filled d or f shell, its levels are less sure, since r²SCAN misplaces such a shell. That near the valence-band top, and at so high a charge, (+3/+2) may not lie in the gap at all, given the error of the correction for the cell's size."]}, "run_times": {"this_property": ["Our DFT code, r²SCAN single point (14 atoms, 75 k-points): 11 s on 4 vCPUs (Intel Xeon).", "Our DFT code, HSE06 single point (14 atoms, 36 k-points): 16 s on 16 vCPUs (AMD EPYC).", "Our DFT code, r²SCAN single point with band energies (14 atoms, 144 k-points, bands at 4 k-points): 12 s on 4 vCPUs (AMD EPYC).", "Our DFT code, r²SCAN DFPT Γ-point phonons, permittivity and Born charges with their ground state (14 atoms, 75 k-points, further k-points of its own for the field's response): 27 s on 16 vCPUs (AMD EPYC).", "pydefect, finite-size charge corrections, 33 runs: 2 to 5 s each on 4 vCPUs, summing to 77 s.", "Its runs, timed or not, include those on the perfect crystal, and any on an element, but not those behind its hull of competing phases."]}}